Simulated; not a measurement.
{"formula": "Ce2Co15Al2", "space_group": "R-3m", "property": "Bader charges", "method": {"name": "r²SCAN, with Bader's analysis of the density", "program": "our DFT code", "known_error": "In our tests on over 100 crystals, our DFT code's and VASP's mean charges of an element differed by 0.01 e in the median, and by about 0.3 e at most, in perchlorates, where our DFT code's match a calculation with all the electrons."}, "notes": ["Sites are numbered by element in the order of the structure's list, and are given only where an element's atoms differ by 0.05 e or more.", "A Bader charge is not an oxidation state: in a salt it's usually smaller, and in an alloy it also counts how the atoms share the space.", "Our own script averages the atoms' charges, and gives any maximum of the density on a bond between two like atoms of a non-metal or metalloid to those atoms.", "Electrons between the atoms, as in an electride, count as an atom's unless the density has a maximum there.", "The remaining notes are on the crystal's structure and ground state.", "r²SCAN leaves the 4f electron of trivalent Ce at the Fermi level, which can make an insulator a metal. A partly filled 4f shell has several states in r²SCAN, and a calculation can end in one that is up to 0.1 eV per atom above the lowest. r²SCAN puts the magnetic metals Cr, Fe and Co too low in energy beside many of their compounds, so one that has been made can seem unstable, most of all where that element is among its competing phases.", "r²SCAN can give a metal moments that are too large, or that the real one lacks, and can choose the wrong order."], "structure": {"cell": {"a": 8.33, "c": 12.33}, "sites": [["Ce", "6c", 0, 0, 0.3561], ["Co", "9d", 0.5, 0, 0.5], ["Co", "18f", 0.2829, 0, 0], ["Co", "18h", 0.1674, 0.8326, 0.1848], ["Al", "6c", 0, 0, 0.1052]], "relaxed_in": "r²SCAN", "starting_structure": "a calculated one from the Materials Project"}, "values": {"mean_charges_e": {"Ce": 1.39, "Co": -0.39, "Al": 1.56}, "charges_of_unlike_sites_e": {"Co1": -0.69, "Co2": -0.31, "Co3": -0.33}, "mean_basin_volumes_Å3": {"Ce": 18.2, "Co": 13.1, "Al": 7.3}}, "ground_state": {"method": "r²SCAN", "program": "our DFT code", "energy_above_hull_meV_per_atom": 44, "magnetic_order": "ferrimagnetic"}, "run_times": {"this_property": ["Our DFT code, r²SCAN single point with Bader charges (19 atoms, 400 k-points, spin-polarised): 1.9 min on 16 vCPUs (AMD EPYC)."]}}